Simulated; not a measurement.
{"film": "amorphous In–Ga–Mg oxide (In:Ga:Mg = 1:1:1)", "defect": "an oxygen vacancy", "series": "Oxygen vacancies in amorphous In–Ga–Mg oxide (In:Ga:Mg = 1:1:1), from site to site", "method": "Plane-wave PAW DFT in our DFT code, at the one k-point (¼, ¼, ¼) and at the film's own fixed lattice. r²SCAN found the structures, with the middle of a smooth cutoff at 330 eV in the searches and then at 540 eV. HSE06, DD-PBE0 and HISS are single points at those structures, at 510 eV. DD-PBE0 has 1/ε∞ = 0.3 of exact exchange, by the film's calculated ε∞, and HISS is a double range-separated hybrid. An even number of electrons was relaxed without spin, and then tested for a lower magnetic state in r²SCAN, but in the hybrids only at saddles with a narrow gap. \"HSE06, relaxed\" is no single point, but has each structure converged again in HSE06. At each charge DFT relaxed starting structures about the site, and for a full shell that stayed there a learned potential proposed more. The lowest form at the site was taken, which needn't be the lowest in the cell. Where hops were searched, it then settled, step by step, into any lower minimum that it reaches with its electrons kept, either over less than 0.2 eV or, if that minimum is no hop away, by a way no higher than its lowest hop. Values are for the settled form unless they say otherwise. A vacancy lies at that O site of the perfect film which is left over when all O are matched to those by the least movement, so it can move while trapped electrons stay on some of the same metals. An ionised one often settles at another site, and its main level then includes that move. Annealing, which wasn't done, would let an ionised one find lower sites and the glass close up further about it, and so raise its levels. Where no other start held two electrons, some moved metals or an O by 1 to 3 Å to make room for them, and how fast such a form arises is unknown. A formation energy has the Fermi level at the conduction edge, counts O from ½O₂ and H from ½H₂ at rest, and has Kumagai and Oba's correction for a charge's images. A level (q/q′) is the Fermi level at which those charges tie. Levels are counted from the same method's conduction edge in the perfect cell, with its atoms at rest, so a negative one is in the gap and a positive one in the band. That edge is at Γ, from a 2×2×2 mesh. Electrons that spread over more than a quarter of the atoms are the band's, and give no value. Atoms' shares and charges, lengths and harmonic wavenumbers are r²SCAN's. A free energy adds the ideal gas and three modes for each atom that comes or goes, and no other change in the film's vibrations or edges. To see whether the glass itself had relaxed, each full shell's form was undone, with any missing O put back in the best of up to 25 holes. A form one hop away wasn't, and may include such a gain. It's the end of one of the lowest few hops, and others may end lower. A metal counts as bonded to O and to H within 2.65 and 2.45 Å for In, 2.35 and 2.2 Å for Ga and 2.65 and 2.45 Å for Mg. A bond to O is broken or made if it passes that by 0.15 Å on both sides. Coordinates are in Å from the O, the vacant site, the H or the middle of two H.", "film's_making": "The film is modelled by 6 cubic and periodic cells of 154 atoms, with no surface and no hydrogen of their own. They're fully oxidised (In at +3, Ga at +3, Mg at +2), so no cation dopes them, and they have no carriers. A learned potential cooled each from a melt, at 30 K/ps from 1,900 to 700 K, at no pressure. Its cations began mixed at random, and cells so small can't show whether they would separate. r²SCAN relaxed the cells to zero pressure, though a cube keeps a shear stress, mostly of 1 to 2 GPa, and aged them: it put a vacancy (neutral, and +2) or a proton at each O, or a hydride beside each metal atom, relaxed, undid that and relaxed again, and kept forms that were over 0.04 eV lower with no O–O or metal–metal bond. A wider search can still find lower ones. A sputtered or ALD film isn't made so, and its structure may differ.", "known_errors": "A random sample of defects was repeated, across some tens of amorphous oxides of In or Sn with various other cations. At the same structures, 34 r²SCAN levels differed in VASP by 0.03 eV, and 70 formation energies by 0.05 (root mean squares; 2 and 4% of the gap). From each method's conduction edge, 136 levels lay on average 0.53 eV higher in r²SCAN than in the RPA with G₀W₀'s edge, and 0.38 higher in HSE06 (20 and 14% of G₀W₀'s gap). DD-PBE0's and HISS's differed from the RPA's by 2 and 4% of it (root mean squares), though their gaps are 19 and 23% wider. None of those was a one-electron level, or that of a hydroxyl's own search. The following tests are of the same methods in amorphous In–Ga–Zn oxides, and not in this film. At 34 sites r²SCAN's search was repeated with twice the effort and another seed. Of their 60 forms, 49 kept their energy within 0.05 eV. Seven came out lower, by up to 0.4 eV (about 30% of r²SCAN's gap), and four higher, by up to 0.75. Forms in five compositions were relaxed again in cells eight times as large, in r²SCAN at the lower cutoff and with no new search. Some bare vacancies then gave their electrons to the band, and fell by 0.4 to 1.5 eV (30% of r²SCAN's gap or more), so the small cell can hold forms that a film wouldn't. They were all three neutral ones whose filled level lay within 0.3 eV of the conduction edge, three of 13 from there to 0.7, and seven of nine at +1 within 0.6, but none of 13 deeper forms. With electrons kept at the defect, 39 levels moved by 0.05 eV (root mean square; 4% of that gap), and 81 formation energies by 0.06, but 20 others, in which more than five atoms move over 0.5 Å, by 0.18 (15%). Where the ionised vacancy barely stays at its site, how far it settles depends on the search. ", "lab_check": "Nothing that this method gives for defects in this film has been checked against measurements. Against six measured amorphous oxides with Sn or Mg, HSE06's gaps were on average 31% too narrow, and HISS's and DD-PBE0's 12 and 15% off (root mean squares). What follows is of the same method in oxides of In, Ga and Zn alone. We found no measured thermodynamic level or formation energy of this defect in an amorphous film, so those and their trends with composition are unchecked. In crystalline ZnO, each method makes the vacancy deep, with no stable +1 charge, as is observed. Its filled level's depth there was 32% (1.0 eV) less than its absorption peak's energy in HSE06, which misses our bar of 0.8 eV, and 9 to 11% less in DD-PBE0 and HISS. With no bar set, 53 neutral vacancies' filled levels in amorphous InGaZnO₄ were compared with the mean optical depths of states in two sorts of transistor, which were put down to vacancies only by comparison with DFT. On average HSE06's were 17 and 31% too shallow, DD-PBE0's 36 and 13% too deep, and HISS's within 15%. HSE06's gap of amorphous InGaZnO₄ is 21% under measured ones, and DD-PBE0's and HISS's are 8 to 9% over.", "cell": {"atoms": "In22 Ga22 Mg22 O88", "side_Å": 12.36, "film's_density_g/cm³": 5.2}, "site": "cell 3, site 107 (InGaMg), an O that was chosen at random, apart from its cell's others", "that_O_in_the_perfect_film": {"its_metals_(and_how_many_O_each_has)": "Ga at 1.84 Å (4 O), Mg at 2.06 Å (6 O), In at 2.07 Å (5 O)", "Bader_charge_e": -1.36, "electron's_potential_energy_over_the_mean_at_O_eV": 0.28, "atoms_within_3.5_Å_xyz": "O 0.00 0.00 0.00; Ga -0.60 -1.63 -0.60; Mg 1.75 0.00 1.09; In -1.43 0.56 1.39; O -1.20 -2.22 1.10; O 0.85 -2.53 -1.29; O 2.93 -0.02 -0.53; O -0.10 0.21 2.98; O 1.67 2.29 1.09; O -1.98 -1.63 -1.89; O -3.16 0.31 0.22; O -0.90 2.88 -1.05; O 1.88 -2.26 1.48; Ga 0.97 3.18 -0.45; O 0.36 0.45 -3.33; Ga -0.38 2.06 -2.67"}, "cell's_gap_eV": {"r²SCAN": 1.84, "HSE06": 2.85, "DD-PBE0": 4.04, "HISS": 3.78, "HSE06, relaxed": 2.89}, "calculated_static_permittivity_in_the_correction": 12.0, "charges": [{"charge": "+2", "starting_structures": "30, of which 1 went to another place or bonding", "film's_change": {"furthest_move": "In by 1.19 Å", "move_over_0.5_Å": "2 In, 1 Ga and 3 O", "bonds_broken": "2 In–O and 1 Mg–O", "bonds_made": "4 In–O and 2 Ga–O"}, "atoms_within_3.5_Å_xyz": "Mg 1.75 -0.08 1.27; O -0.21 0.16 2.73; In -2.03 -0.44 1.79; O 2.73 0.03 -0.50; Ga -0.98 -2.48 -0.79; O 1.43 -2.08 1.19; O -1.41 -2.31 1.01; O 0.72 -2.53 -1.40; O 1.69 2.25 1.10; O -0.88 2.74 -0.93; O -3.22 0.19 0.15; Ga 1.02 3.17 -0.45; Ga -0.38 2.07 -2.66; O 0.37 0.46 -3.36; O -2.14 -1.74 -2.04", "formation_energy_eV": {"r²SCAN": 3.94, "HSE06": 4.18, "DD-PBE0": 5.21, "HISS": 5.18, "HSE06, relaxed": 4.28}, "of_which_the_images'_correction_in_r²SCAN_eV": 0.35, "a_lower_form_one_hop_away": {"hop": "the vacancy moves", "barrier_in_r²SCAN_eV": 1.06, "formation_energy_eV": {"r²SCAN": 3.73, "HSE06": 3.86, "DD-PBE0": 4.86, "HISS": 4.71, "HSE06, relaxed": 3.93}}}, {"charge": "+1", "starting_structures": "6, of which 1 gave electrons to the conduction band", "trapped_electrons": {"of_the_highest_filled_level": "In with 4 O has 39% (and gains 0.55 e)"}, "film's_change": {"furthest_move": "In by 0.93 Å", "move_over_0.5_Å": "1 In, 2 Ga and 4 O", "bonds_broken": "1 In–O, 1 Ga–O and 1 Mg–O", "bonds_made": "4 In–O and 2 Ga–O"}, "trapped_electrons'_Kohn–Sham_level_eV": {"r²SCAN": -1.08, "HSE06": -1.62, "DD-PBE0": -2.66, "HISS": -2.18, "HSE06, relaxed": -1.66}, "formation_energy_eV": {"r²SCAN": 4.03, "HSE06": 4.13, "DD-PBE0": 4.72, "HISS": 4.91, "HSE06, relaxed": 4.19}, "of_which_the_images'_correction_in_r²SCAN_eV": 0.12}, {"charge": "0", "starting_structures": "28, of which 3 gave electrons to the conduction band", "trapped_electrons": {"of_the_highest_filled_level": "In with 5 O has 40% (and gains 1.07 e)"}, "film's_change": {"furthest_move": "In by 0.92 Å", "move_over_0.5_Å": "1 In, 2 Ga and 3 O", "bonds_broken": "1 In–O, 1 Ga–O and 1 Mg–O", "bonds_made": "3 In–O and 2 Ga–O"}, "atoms_within_3.5_Å_xyz": "In -1.25 0.44 1.00; Mg 1.83 -0.09 1.23; Ga -0.89 -2.34 -0.71; O 1.36 -2.07 1.24; O -1.50 -2.15 1.05; O 2.79 0.01 -0.54; O 0.04 0.03 2.89; O 0.80 -2.48 -1.36; O 1.68 2.24 1.10; O -0.78 2.95 -1.06; Ga 1.05 3.18 -0.45; O -2.09 -1.78 -2.05; Ga -0.32 2.12 -2.69", "trapped_electrons'_Kohn–Sham_level_eV": {"r²SCAN": -0.9, "HSE06": -1.46, "DD-PBE0": -2.46, "HISS": -1.92, "HSE06, relaxed": -1.61}, "formation_energy_eV": {"r²SCAN": 3.52, "HSE06": 3.32, "DD-PBE0": 3.41, "HISS": 3.75, "HSE06, relaxed": 3.32}, "a_lower_form_one_hop_away": {"hop": "the vacancy moves", "barrier_in_r²SCAN_eV": 1.18, "formation_energy_eV": {"r²SCAN": 3.06, "HSE06": 2.88, "DD-PBE0": 2.98, "HISS": 3.34, "HSE06, relaxed": 2.89}}}], "level_(+2/0)_from_the_conduction_edge_eV": {"r²SCAN": -0.21, "HSE06": -0.43, "DD-PBE0": -0.9, "HISS": -0.72, "HSE06, relaxed": -0.48}, "that_level_with_the_lower_forms_one_hop_away_eV": {"r²SCAN": -0.34, "HSE06": -0.49, "DD-PBE0": -0.94, "HISS": -0.69, "HSE06, relaxed": -0.52}, "stable_charge_at_the_conduction_edge,_before_any_hop": {"r²SCAN": "0", "HSE06": "0", "DD-PBE0": "0", "HISS": "0", "HSE06, relaxed": "0"}, "those_methods_agree_on_it": true, "levels_with_every_charge_at_the_chosen_site_eV": {"(+2/+1)": {"r²SCAN": 0.09, "HSE06": -0.04, "DD-PBE0": -0.49, "HISS": -0.28, "HSE06, relaxed": -0.09}, "(+1/0)": {"r²SCAN": -0.51, "HSE06": -0.82, "DD-PBE0": -1.31, "HISS": -1.16, "HSE06, relaxed": -0.87}}, "correlation_energy_U_there,_the_second_electron's_level_less_the_first's_eV": {"r²SCAN": -0.59, "HSE06": -0.77, "DD-PBE0": -0.82, "HISS": -0.88, "HSE06, relaxed": -0.78}, "notes": ["At charge 0, the film doesn't go back once the defect is undone, but in r²SCAN stays 0.10 eV over where it began."], "note_on_the_runs": "A run of rough relaxations has up to four, with the time of all and the steps of the longest.", "run_times": ["rough r²SCAN relaxations of a search, in our DFT code, 37 runs (153 to 154 atoms): 71 to 1,999 s each on 4 vCPUs (AMD EPYC, AMD EPYC 9755, Intel Xeon).", "relaxations with a learned potential, and not DFT, 2 runs (153 atoms): 6 to 9 s each on one shared H100.", "r²SCAN relaxation and single point, in our DFT code, 6 runs (153 to 154 atoms): 124 to 351 s each on 8 vCPUs (AMD EPYC, AMD EPYC 9755, Intel Xeon).", "single points in HSE06, DD-PBE0, HISS, with the search for lower states, in our DFT code, 3 runs (153 atoms): 602 to 5,728 s each on 16 vCPUs (AMD EPYC, Intel Xeon).", "HSE06 relaxation and single point, in our DFT code, 3 runs (153 atoms): 419 to 1,521 s each on 16 vCPUs (AMD EPYC, AMD EPYC 9755).", "the molecule O₂ in each method, in our DFT code (2 atoms): 476 s on 8 vCPUs (Intel Xeon).", "r²SCAN force constants by finite differences, in our DFT code (154 atoms): 161 s on 8 vCPUs (AMD EPYC).", "single points in HSE06, DD-PBE0, HISS, with the search for lower states, in our DFT code (154 atoms): 36 s on one H100.", "HSE06 relaxation and single point, in our DFT code (154 atoms): 26 s on one H100.", "single points in r²SCAN, HSE06, DD-PBE0, HISS, with the search for lower states, in our DFT code (154 atoms): 2,891 s on 32 vCPUs (Intel Xeon).", "single points in HSE06, with the search for lower states, in our DFT code (154 atoms): 749 s on 32 vCPUs (AMD EPYC)."]}